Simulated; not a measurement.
{"material": "amorphous Sm₀.₇Ba₀.₃O₁.₃₅ on GaN", "family": "amorphous insulators on GaN and silicon carbide", "design": {"channel": "GaN", "host": "Sm", "guest": "Ba", "share": 0.3, "nitrogen": 0}, "what": "one periodic stack of amorphous Sm₀.₇Ba₀.₃O₁.₃₅ and GaN(0001), with two interfaces", "formula": "Ba12Ga120Sm28H18N120O63", "method": "Quenched from the melt with the learned potential PET-MAD, and partly relaxed in r²SCAN (our DFT code) with the channel's inner planes held. The barriers use this stack's line-up, HSE06 edges for the channel, and dielectric-dependent PBE0 edges for the vibrating glass. The channel is two mirrored halves, whose backs are capped with hydrogen and face each other across a gap.", "check_against_measurements": {"summary": "Barriers for holes were compared with 18 photoemission values from three groups, mostly of simple oxides on GaN. A change of insulator within one group's values was 0.63 eV off, against 1.03 eV for predicting no change, but among the metal oxides alone it was hardly better than predicting no change. Barriers for electrons failed the same check (1.6 eV off, no better than no change), and oxynitrides, the interface's own dipole and the other properties are unchecked.", "properties": {"barrier for holes": {"bar": "missed, with an error in a change of 0.63 eV, where 0.5 was allowed and predicting no change gives 1.03", "least_change_taken_as_resolved": "0.65 eV"}}, "failed": {"barrier for electrons": "an error in a change of 1.63 eV, against a bar of 0.50 and 1.60 for predicting no change"}}, "known_limit": "Against 12 measured cases on GaN and SiC, ten of this method's conduction edges were within about 0.8 eV, as often high as low. MgO's was about 3 eV too low, and that of an oxide of Al and Ti 1.5 eV too high. So a change in the barrier for electrons between insulators was no better than predicting none. Where our DFT code holds a lanthanide's 4f shell in the core, it uses pslibrary's PAW files with an added f projector. That projector was set by agreement with VASP, so a repeat in VASP isn't wholly independent.", "caveats": ["The learned potential treated Sm as Y. DFT has Sm with its 4f shell in the core, so the edges leave out any 4f levels.", "By our own rule, a cell is partly crystallised if its cations' strongest Bragg peak is over half a perfect crystal's. Glassy ones have 0.15 to 0.4 of it, and some lie between.", "The hybrid's gaps of these glasses can miss those of real films by about 2 eV either way. Silica's is 9.9 eV against a measured 8.9 (Afanas'ev and Stesmans, 2000), and MgO's barriers on GaN are 2.3 eV for holes and 0.1 for electrons, against a measured 1.2 and 2.8 (Supardan and colleagues, 2019)."], "quench_ps": 13.8, "partly_crystallised": false, "strongest_bragg_peak_of_the_cations": 0.359, "barriers_ev": {"electrons": 0.887, "holes": 0.568}, "r2scan_gap_at_one_k_point_ev": 2.107, "largest_force_left_ev_angstrom": 0.188, "structure_from_learned_potential": {"lattice_angstrom": [[9.567, 5.524, 0.0], [-9.567, 5.524, 0.0], [0.0, 0.0, 48.732]], "sites_fractional": [["Ga", 0.9994, 0.4985, 0.577], ["Ga", 0.1691, 0.838, 0.5794], ["Ga", 0.0027, 0.0024, 0.5766], ["Ga", 0.1672, 0.335, 0.576], ["Ga", 0.3361, 0.6752, 0.5762], ["Ga", 0.3315, 0.1735, 0.5756], ["Ga", 0.5028, 0.5024, 0.577], ["Ga", 0.665, 0.8333, 0.5748], ["Ga", 0.4975, 0.9997, 0.5769], ["Ga", 0.6682, 0.3309, 0.5758], ["Ga", 0.832, 0.662, 0.5769], ["Ga", 0.8329, 0.1642, 0.5661], ["N", 0.1648, 0.6688, 0.564], ["N", 0.332, 0.0032, 0.5636], ["N", 0.1641, 0.1686, 0.562], ["N", 0.3353, 0.5038, 0.5635], ["N", 0.5017, 0.8381, 0.5618], ["N", 0.5029, 0.336, 0.563], ["N", 0.6686, 0.667, 0.5628], ["N", 0.8352, 0.9983, 0.5615], ["N", 0.6647, 0.1637, 0.5617], ["N", 0.8339, 0.4984, 0.5627], ["N", 0.9998, 0.8325, 0.5643], ["N", 0.0, 0.3341, 0.5619], ["Ga", 0.1667, 0.6679, 0.5235], ["Ga", 0.3323, 0.9998, 0.5233], ["Ga", 0.1663, 0.1668, 0.5224], ["Ga", 0.3345, 0.5012, 0.5232], ["Ga", 0.4999, 0.834, 0.5224], ["Ga", 0.5001, 0.334, 0.5229], ["Ga", 0.6669, 0.6658, 0.5228], ["Ga", 0.8338, 0.9971, 0.5212], ["Ga", 0.6635, 0.166, 0.5214], ["Ga", 0.8337, 0.5002, 0.5228], ["Ga", 0.0005, 0.8327, 0.5236], ["Ga", 0.0028, 0.3364, 0.5214], ["N", 0.0, 0.5, 0.5093], ["N", 0.1667, 0.8333, 0.5093], ["N", 0.0, 0.0, 0.5093], ["N", 0.1667, 0.3333, 0.5093], ["N", 0.3333, 0.6667, 0.5093], ["N", 0.3333, 0.1667, 0.5093], ["N", 0.5, 0.5, 0.5093], ["N", 0.6667, 0.8333, 0.5093], ["N", 0.5, 0.0, 0.5093], ["N", 0.6667, 0.3333, 0.5093], ["N", 0.8333, 0.6667, 0.5093], ["N", 0.8333, 0.1667, 0.5093], ["Ga", 0.0, 0.5, 0.4692], ["Ga", 0.1667, 0.8333, 0.4692], ["Ga", 0.0, 0.0, 0.4692], ["Ga", 0.1667, 0.3333, 0.4692], ["Ga", 0.3333, 0.6667, 0.4692], ["Ga", 0.3333, 0.1667, 0.4692], ["Ga", 0.5, 0.5, 0.4692], ["Ga", 0.6667, 0.8333, 0.4692], ["Ga", 0.5, 0.0, 0.4692], ["Ga", 0.6667, 0.3333, 0.4692], ["Ga", 0.8333, 0.6667, 0.4692], ["Ga", 0.8333, 0.1667, 0.4692], ["N", 0.1667, 0.6667, 0.456], ["N", 0.3333, 1.0, 0.456], ["N", 0.1667, 0.1667, 0.456], ["N", 0.3333, 0.5, 0.456], ["N", 0.5, 0.8333, 0.456], ["N", 0.5, 0.3333, 0.456], ["N", 0.6667, 0.6667, 0.456], ["N", 0.8333, 1.0, 0.456], ["N", 0.6667, 0.1667, 0.456], ["N", 0.8333, 0.5, 0.456], ["N", 0.0, 0.8333, 0.456], ["N", 1.0, 0.3333, 0.456], ["Ga", 0.1667, 0.6667, 0.4159], ["Ga", 0.3333, 1.0, 0.4159], ["Ga", 0.1667, 0.1667, 0.4159], ["Ga", 0.3333, 0.5, 0.4159], ["Ga", 0.5, 0.8333, 0.4159], ["Ga", 0.5, 0.3333, 0.4159], ["Ga", 0.6667, 0.6667, 0.4159], ["Ga", 0.8333, 1.0, 0.4159], ["Ga", 0.6667, 0.1667, 0.4159], ["Ga", 0.8333, 0.5, 0.4159], ["Ga", 0.0, 0.8333, 0.4159], ["Ga", 1.0, 0.3333, 0.4159], ["N", 0.0, 0.5, 0.4027], ["N", 0.1667, 0.8333, 0.4027], ["N", 0.0, 0.0, 0.4027], ["N", 0.1667, 0.3333, 0.4027], ["N", 0.3333, 0.6667, 0.4027], ["N", 0.3333, 0.1667, 0.4027], ["N", 0.5, 0.5, 0.4027], ["N", 0.6667, 0.8333, 0.4027], ["N", 0.5, 0.0, 0.4027], ["N", 0.6667, 0.3333, 0.4027], ["N", 0.8333, 0.6667, 0.4027], ["N", 0.8333, 0.1667, 0.4027], ["Ga", 0.0, 0.5, 0.3626], ["Ga", 0.1667, 0.8333, 0.3626], ["Ga", 0.0, 0.0, 0.3626], ["Ga", 0.1667, 0.3333, 0.3626], ["Ga", 0.3333, 0.6667, 0.3626], ["Ga", 0.3333, 0.1667, 0.3626], ["Ga", 0.5, 0.5, 0.3626], ["Ga", 0.6667, 0.8333, 0.3626], ["Ga", 0.5, 0.0, 0.3626], ["Ga", 0.6667, 0.3333, 0.3626], ["Ga", 0.8333, 0.6667, 0.3626], ["Ga", 0.8333, 0.1667, 0.3626], ["N", 0.1667, 0.6667, 0.3494], ["N", 0.3333, 1.0, 0.3494], ["N", 0.1667, 0.1667, 0.3494], ["N", 0.3333, 0.5, 0.3494], ["N", 0.5, 0.8333, 0.3494], ["N", 0.5, 0.3333, 0.3494], ["N", 0.6667, 0.6667, 0.3494], ["N", 0.8333, 1.0, 0.3494], ["N", 0.6667, 0.1667, 0.3494], ["N", 0.8333, 0.5, 0.3494], ["N", 0.0, 0.8333, 0.3494], ["N", 1.0, 0.3333, 0.3494], ["H", 0.3333, 1.0, 0.3285], ["H", 0.1667, 0.1667, 0.3285], ["H", 0.3333, 0.5, 0.3285], ["H", 0.5, 0.8333, 0.3285], ["H", 0.6667, 0.6667, 0.3285], ["H", 0.6667, 0.1667, 0.3285], ["H", 0.8333, 0.5, 0.3285], ["H", 0.0, 0.8333, 0.3285], ["H", 1.0, 0.3333, 0.3285], ["Ga", 0.9984, 0.5031, 0.999], ["Ga", 0.1751, 0.8355, 0.9985], ["Ga", 0.0071, 0.0004, 0.0085], ["Ga", 0.1583, 0.3296, 0.9984], ["Ga", 0.3338, 0.6663, 0.0006], ["Ga", 0.3379, 0.1693, 0.9979], ["Ga", 0.4981, 0.5049, 0.9986], ["Ga", 0.6635, 0.8436, 0.0013], ["Ga", 0.5159, 0.9939, 0.0008], ["Ga", 0.6682, 0.3368, 0.9975], ["Ga", 0.8352, 0.6748, 0.9979], ["Ga", 0.8256, 0.1582, 0.006], ["N", 0.1659, 0.6662, 0.0132], ["N", 0.3455, 0.0039, 0.011], ["N", 0.1719, 0.1693, 0.0135], ["N", 0.3262, 0.4948, 0.0126], ["N", 0.4953, 0.8267, 0.0165], ["N", 0.5019, 0.3375, 0.0119], ["N", 0.6662, 0.6744, 0.0121], ["N", 0.8394, 0.9993, 0.0149], ["N", 0.6662, 0.1705, 0.0141], ["N", 0.8318, 0.5049, 0.0119], ["N", 0.007, 0.8339, 0.0136], ["N", 0.993, 0.3303, 0.013], ["Ga", 0.1669, 0.6667, 0.0529], ["Ga", 0.3349, 0.0006, 0.0521], ["Ga", 0.1704, 0.1699, 0.054], ["Ga", 0.3332, 0.4999, 0.0527], ["Ga", 0.4986, 0.8322, 0.055], ["Ga", 0.5008, 0.3343, 0.0522], ["Ga", 0.6663, 0.6669, 0.0525], ["Ga", 0.8325, 0.9988, 0.0555], ["Ga", 0.6649, 0.1678, 0.0542], ["Ga", 0.8329, 0.5002, 0.0522], ["Ga", 0.0006, 0.8301, 0.054], ["Ga", 0.0009, 0.335, 0.0534], ["N", 0.0, 0.5, 0.0664], ["N", 0.1667, 0.8333, 0.0664], ["N", 0.0, 0.0, 0.0664], ["N", 0.1667, 0.3333, 0.0664], ["N", 0.3333, 0.6667, 0.0664], ["N", 0.3333, 0.1667, 0.0664], ["N", 0.5, 0.5, 0.0664], ["N", 0.6667, 0.8333, 0.0664], ["N", 0.5, 0.0, 0.0664], ["N", 0.6667, 0.3333, 0.0664], ["N", 0.8333, 0.6667, 0.0664], ["N", 0.8333, 0.1667, 0.0664], ["Ga", 0.0, 0.5, 0.1066], ["Ga", 0.1667, 0.8333, 0.1066], ["Ga", 0.0, 0.0, 0.1066], ["Ga", 0.1667, 0.3333, 0.1066], ["Ga", 0.3333, 0.6667, 0.1066], ["Ga", 0.3333, 0.1667, 0.1066], ["Ga", 0.5, 0.5, 0.1066], ["Ga", 0.6667, 0.8333, 0.1066], ["Ga", 0.5, 0.0, 0.1066], ["Ga", 0.6667, 0.3333, 0.1066], ["Ga", 0.8333, 0.6667, 0.1066], ["Ga", 0.8333, 0.1667, 0.1066], ["N", 0.1667, 0.6667, 0.1197], ["N", 0.3333, 1.0, 0.1197], ["N", 0.1667, 0.1667, 0.1197], ["N", 0.3333, 0.5, 0.1197], ["N", 0.5, 0.8333, 0.1197], ["N", 0.5, 0.3333, 0.1197], ["N", 0.6667, 0.6667, 0.1197], ["N", 0.8333, 1.0, 0.1197], ["N", 0.6667, 0.1667, 0.1197], ["N", 0.8333, 0.5, 0.1197], ["N", 0.0, 0.8333, 0.1197], ["N", 1.0, 0.3333, 0.1197], ["Ga", 0.1667, 0.6667, 0.1599], ["Ga", 0.3333, 1.0, 0.1599], ["Ga", 0.1667, 0.1667, 0.1599], ["Ga", 0.3333, 0.5, 0.1599], ["Ga", 0.5, 0.8333, 0.1599], ["Ga", 0.5, 0.3333, 0.1599], ["Ga", 0.6667, 0.6667, 0.1599], ["Ga", 0.8333, 1.0, 0.1599], ["Ga", 0.6667, 0.1667, 0.1599], ["Ga", 0.8333, 0.5, 0.1599], ["Ga", 0.0, 0.8333, 0.1599], ["Ga", 1.0, 0.3333, 0.1599], ["N", 0.0, 0.5, 0.173], ["N", 0.1667, 0.8333, 0.173], ["N", 0.0, 0.0, 0.173], ["N", 0.1667, 0.3333, 0.173], ["N", 0.3333, 0.6667, 0.173], ["N", 0.3333, 0.1667, 0.173], ["N", 0.5, 0.5, 0.173], ["N", 0.6667, 0.8333, 0.173], ["N", 0.5, 0.0, 0.173], ["N", 0.6667, 0.3333, 0.173], ["N", 0.8333, 0.6667, 0.173], ["N", 0.8333, 0.1667, 0.173], ["Ga", 0.0, 0.5, 0.2132], ["Ga", 0.1667, 0.8333, 0.2132], ["Ga", 0.0, 0.0, 0.2132], ["Ga", 0.1667, 0.3333, 0.2132], ["Ga", 0.3333, 0.6667, 0.2132], ["Ga", 0.3333, 0.1667, 0.2132], ["Ga", 0.5, 0.5, 0.2132], ["Ga", 0.6667, 0.8333, 0.2132], ["Ga", 0.5, 0.0, 0.2132], ["Ga", 0.6667, 0.3333, 0.2132], ["Ga", 0.8333, 0.6667, 0.2132], ["Ga", 0.8333, 0.1667, 0.2132], ["N", 0.1667, 0.6667, 0.2263], ["N", 0.3333, 1.0, 0.2263], ["N", 0.1667, 0.1667, 0.2263], ["N", 0.3333, 0.5, 0.2263], ["N", 0.5, 0.8333, 0.2263], ["N", 0.5, 0.3333, 0.2263], ["N", 0.6667, 0.6667, 0.2263], ["N", 0.8333, 1.0, 0.2263], ["N", 0.6667, 0.1667, 0.2263], ["N", 0.8333, 0.5, 0.2263], ["N", 0.0, 0.8333, 0.2263], ["N", 1.0, 0.3333, 0.2263], ["H", 0.3333, 1.0, 0.2472], ["H", 0.1667, 0.1667, 0.2472], ["H", 0.3333, 0.5, 0.2472], ["H", 0.5, 0.8333, 0.2472], ["H", 0.6667, 0.6667, 0.2472], ["H", 0.6667, 0.1667, 0.2472], ["H", 0.8333, 0.5, 0.2472], ["H", 0.0, 0.8333, 0.2472], ["H", 1.0, 0.3333, 0.2472], ["O", 0.7581, 0.3924, 0.7252], ["O", 0.9604, 0.2474, 0.8301], ["Ba", 0.0675, 0.0814, 0.7496], ["Sm", 0.124, 0.1816, 0.6431], ["O", 0.6271, 0.5179, 0.6834], ["Ba", 0.7686, 0.7187, 0.7622], ["O", 0.4908, 0.514, 0.9613], ["O", 0.3545, 0.7264, 0.9088], ["O", 0.2678, 0.3751, 0.6683], ["O", 0.8256, 0.6426, 0.6156], ["O", 0.2207, 0.0885, 0.6713], ["Sm", 0.8389, 0.8321, 0.6366], ["O", 0.5057, 0.3672, 0.9153], ["O", 0.9884, 0.4757, 0.6145], ["Sm", 0.6381, 0.4409, 0.6393], ["O", 0.0114, 0.5014, 0.962], ["O", 0.9425, 0.1805, 0.6605], ["O", 0.4187, 0.6862, 0.6678], ["O", 0.4943, 0.008, 0.6144], ["O", 0.3085, 0.9248, 0.7826], ["Sm", 0.1362, 0.7239, 0.765], ["Ba", 0.0766, 0.9398, 0.9286], ["O", 0.1809, 0.8411, 0.9615], ["Ba", 0.51, 0.1995, 0.7637], ["Sm", 0.4545, 0.9901, 0.8186], ["O", 0.9004, 0.6821, 0.844], ["O", 0.6551, 0.0708, 0.7913], ["O", 0.8827, 0.9476, 0.8557], ["Ba", 0.5104, 0.8608, 0.7526], ["O", 0.3395, 0.2314, 0.736], ["Sm", 0.4853, 0.174, 0.9325], ["O", 0.2602, 0.7261, 0.7333], ["O", 0.4132, 0.5198, 0.7222], ["O", 0.5762, 0.4564, 0.7778], ["O", 0.0702, 0.6258, 0.6811], ["Sm", 0.8597, 0.5798, 0.6986], ["Sm", 0.7918, 0.0415, 0.6952], ["O", 0.3577, 0.7031, 0.6132], ["O", 0.3672, 0.5901, 0.7927], ["Sm", 0.068, 0.3243, 0.8703], ["Sm", 0.9849, 0.6152, 0.8777], ["O", 0.9949, 0.0084, 0.6141], ["Ba", 0.394, 0.2904, 0.8685], ["Ba", 0.1814, 0.8697, 0.6992], ["O", 0.1312, 0.7708, 0.9045], ["O", 0.9295, 0.7542, 0.6678], ["Sm", 0.0205, 0.6554, 0.6388], ["Sm", 0.1833, 0.671, 0.9394], ["Sm", 0.4401, 0.6512, 0.8342], ["Sm", 0.797, 0.022, 0.8209], ["Sm", 0.1297, 0.4275, 0.8048], ["Sm", 0.3086, 0.3468, 0.9375], ["Sm", 0.3536, 0.064, 0.6368], ["Sm", 0.3388, 0.524, 0.6336], ["Ba", 0.0706, 0.9233, 0.829], ["O", 0.3672, 0.7098, 0.9644], ["Sm", 0.349, 0.8997, 0.8877], ["O", 0.5744, 0.5732, 0.8475], ["Ba", 0.6982, 0.4505, 0.8201], ["O", 0.173, 0.8495, 0.618], ["O", 0.1598, 0.346, 0.6132], ["O", 0.3158, 0.1919, 0.6128], ["O", 0.5109, 0.5084, 0.6154], ["O", 0.8404, 0.7144, 0.9621], ["O", 0.6542, 0.9735, 0.9749], ["O", 0.2756, 0.864, 0.8463], ["O", 0.3217, 0.0731, 0.9009], ["O", 0.8223, 0.6212, 0.8986], ["Ba", 0.8508, 0.2669, 0.7571], ["O", 0.7014, 0.8353, 0.7254], ["O", 0.1639, 0.3028, 0.7761], ["O", 0.0223, 0.5214, 0.7851], ["O", 0.8907, 0.9382, 0.7926], ["O", 0.9867, 0.7465, 0.7369], ["O", 0.6693, 0.3096, 0.9605], ["O", 0.6356, 0.084, 0.7228], ["O", 0.123, 0.2958, 0.962], ["O", 0.5478, 0.0219, 0.9178], ["Sm", 0.5397, 0.8285, 0.9331], ["O", 0.7119, 0.8582, 0.6672], ["Sm", 0.5445, 0.8732, 0.6402], ["Sm", 0.3816, 0.4356, 0.7626], ["O", 0.4951, 0.1986, 0.8279], ["O", 0.8071, 0.4122, 0.6642], ["O", 0.229, 0.4876, 0.8467], ["Sm", 0.5742, 0.678, 0.6941], ["Ba", 0.171, 0.4897, 0.7029], ["Ba", 0.876, 0.2791, 0.9376], ["O", 0.958, 0.1865, 0.7229], ["O", 0.9769, 0.4234, 0.8935], ["O", 0.6613, 0.7457, 0.9128], ["O", 0.6777, 0.309, 0.6127], ["Sm", 0.7522, 0.7365, 0.871], ["O", 0.1876, 0.277, 0.899], ["Sm", 0.3817, 0.3115, 0.6935], ["O", 0.5683, 0.8776, 0.8367], ["Sm", 0.6796, 0.5759, 0.9333], ["Sm", 0.6504, 0.2366, 0.6924], ["Sm", 0.8393, 0.2747, 0.6369], ["O", 0.3214, 0.1737, 0.9602], ["O", 0.4972, 0.2435, 0.6658], ["O", 0.6663, 0.0933, 0.6636], ["O", 0.6786, 0.8489, 0.6118]]}, "structure_after_r2scan": {"lattice_angstrom": [[9.567, 5.524, 0.0], [-9.567, 5.524, 0.0], [0.0, 0.0, 48.732]], "sites_fractional": [["Ga", 0.9961, 0.497, 0.5771], ["Ga", 0.1706, 0.84, 0.579], ["Ga", 0.0021, 0.9992, 0.5747], ["Ga", 0.1623, 0.3301, 0.5761], ["Ga", 0.3317, 0.6722, 0.5762], ["Ga", 0.3297, 0.173, 0.5759], ["Ga", 0.5043, 0.5029, 0.5777], ["Ga", 0.6616, 0.8314, 0.5745], ["Ga", 0.5001, 0.0008, 0.5759], ["Ga", 0.6654, 0.3332, 0.5764], ["Ga", 0.8345, 0.6657, 0.5753], ["Ga", 0.8333, 0.1647, 0.5662], ["N", 0.1624, 0.6676, 0.5638], ["N", 0.3345, 0.0053, 0.5634], ["N", 0.1638, 0.168, 0.5615], ["N", 0.3335, 0.5012, 0.5643], ["N", 0.498, 0.8352, 0.5617], ["N", 0.5007, 0.3362, 0.563], ["N", 0.6672, 0.6672, 0.5624], ["N", 0.8323, 0.9969, 0.5615], ["N", 0.6664, 0.1673, 0.5618], ["N", 0.8315, 0.4972, 0.5624], ["N", 0.0028, 0.8328, 0.5626], ["N", 0.9997, 0.3345, 0.5616], ["Ga", 0.166, 0.6677, 0.5236], ["Ga", 0.3323, 0.0002, 0.5233], ["Ga", 0.1668, 0.1671, 0.5222], ["Ga", 0.3343, 0.5007, 0.5236], ["Ga", 0.4991, 0.8333, 0.5223], ["Ga", 0.5, 0.3341, 0.5231], ["Ga", 0.6665, 0.6656, 0.5227], ["Ga", 0.8334, 0.997, 0.5213], ["Ga", 0.6638, 0.1669, 0.5215], ["Ga", 0.8332, 0.4996, 0.5229], ["Ga", 0.0012, 0.8326, 0.523], ["Ga", 0.0029, 0.3366, 0.5215], ["N", 0.0, 0.5, 0.5093], ["N", 0.1667, 0.8333, 0.5093], ["N", 0.0, 0.0, 0.5093], ["N", 0.1667, 0.3333, 0.5093], ["N", 0.3333, 0.6667, 0.5093], ["N", 0.3333, 0.1667, 0.5093], ["N", 0.5, 0.5, 0.5093], ["N", 0.6667, 0.8333, 0.5093], ["N", 0.5, 0.0, 0.5093], ["N", 0.6667, 0.3333, 0.5093], ["N", 0.8333, 0.6667, 0.5093], ["N", 0.8333, 0.1667, 0.5093], ["Ga", 0.0, 0.5, 0.4692], ["Ga", 0.1667, 0.8333, 0.4692], ["Ga", 0.0, 0.0, 0.4692], ["Ga", 0.1667, 0.3333, 0.4692], ["Ga", 0.3333, 0.6667, 0.4692], ["Ga", 0.3333, 0.1667, 0.4692], ["Ga", 0.5, 0.5, 0.4692], ["Ga", 0.6667, 0.8333, 0.4692], ["Ga", 0.5, 0.0, 0.4692], ["Ga", 0.6667, 0.3333, 0.4692], ["Ga", 0.8333, 0.6667, 0.4692], ["Ga", 0.8333, 0.1667, 0.4692], ["N", 0.1667, 0.6667, 0.456], ["N", 0.3333, 1.0, 0.456], ["N", 0.1667, 0.1667, 0.456], ["N", 0.3333, 0.5, 0.456], ["N", 0.5, 0.8333, 0.456], ["N", 0.5, 0.3333, 0.456], ["N", 0.6667, 0.6667, 0.456], ["N", 0.8333, 1.0, 0.456], ["N", 0.6667, 0.1667, 0.456], ["N", 0.8333, 0.5, 0.456], ["N", 0.0, 0.8333, 0.456], ["N", 1.0, 0.3333, 0.456], ["Ga", 0.1667, 0.6667, 0.4159], ["Ga", 0.3333, 1.0, 0.4159], ["Ga", 0.1667, 0.1667, 0.4159], ["Ga", 0.3333, 0.5, 0.4159], ["Ga", 0.5, 0.8333, 0.4159], ["Ga", 0.5, 0.3333, 0.4159], ["Ga", 0.6667, 0.6667, 0.4159], ["Ga", 0.8333, 1.0, 0.4159], ["Ga", 0.6667, 0.1667, 0.4159], ["Ga", 0.8333, 0.5, 0.4159], ["Ga", 0.0, 0.8333, 0.4159], ["Ga", 1.0, 0.3333, 0.4159], ["N", 0.0, 0.5, 0.4027], ["N", 0.1667, 0.8333, 0.4027], ["N", 0.0, 0.0, 0.4027], ["N", 0.1667, 0.3333, 0.4027], ["N", 0.3333, 0.6667, 0.4027], ["N", 0.3333, 0.1667, 0.4027], ["N", 0.5, 0.5, 0.4027], ["N", 0.6667, 0.8333, 0.4027], ["N", 0.5, 0.0, 0.4027], ["N", 0.6667, 0.3333, 0.4027], ["N", 0.8333, 0.6667, 0.4027], ["N", 0.8333, 0.1667, 0.4027], ["Ga", 0.0, 0.5, 0.3626], ["Ga", 0.1667, 0.8333, 0.3626], ["Ga", 0.0, 0.0, 0.3626], ["Ga", 0.1667, 0.3333, 0.3626], ["Ga", 0.3333, 0.6667, 0.3626], ["Ga", 0.3333, 0.1667, 0.3626], ["Ga", 0.5, 0.5, 0.3626], ["Ga", 0.6667, 0.8333, 0.3626], ["Ga", 0.5, 0.0, 0.3626], ["Ga", 0.6667, 0.3333, 0.3626], ["Ga", 0.8333, 0.6667, 0.3626], ["Ga", 0.8333, 0.1667, 0.3626], ["N", 0.1667, 0.6667, 0.3494], ["N", 0.3333, 1.0, 0.3494], ["N", 0.1667, 0.1667, 0.3494], ["N", 0.3333, 0.5, 0.3494], ["N", 0.5, 0.8333, 0.3494], ["N", 0.5, 0.3333, 0.3494], ["N", 0.6667, 0.6667, 0.3494], ["N", 0.8333, 1.0, 0.3494], ["N", 0.6667, 0.1667, 0.3494], ["N", 0.8333, 0.5, 0.3494], ["N", 0.0, 0.8333, 0.3494], ["N", 1.0, 0.3333, 0.3494], ["H", 0.3333, 1.0, 0.3285], ["H", 0.1667, 0.1667, 0.3285], ["H", 0.3333, 0.5, 0.3285], ["H", 0.5, 0.8333, 0.3285], ["H", 0.6667, 0.6667, 0.3285], ["H", 0.6667, 0.1667, 0.3285], ["H", 0.8333, 0.5, 0.3285], ["H", 0.0, 0.8333, 0.3285], ["H", 1.0, 0.3333, 0.3285], ["Ga", 0.9961, 0.5004, 0.9991], ["Ga", 0.1763, 0.8346, 0.9975], ["Ga", 0.008, 0.9998, 0.0078], ["Ga", 0.1576, 0.3302, 0.9987], ["Ga", 0.3345, 0.6648, 0.0011], ["Ga", 0.3373, 0.169, 0.998], ["Ga", 0.5012, 0.506, 0.998], ["Ga", 0.6674, 0.8446, 0.0022], ["Ga", 0.5152, 0.9952, 0.0018], ["Ga", 0.6689, 0.3376, 0.9973], ["Ga", 0.8384, 0.6761, 0.9979], ["Ga", 0.8217, 0.152, 0.0039], ["N", 0.166, 0.665, 0.013], ["N", 0.3446, 0.0033, 0.0111], ["N", 0.172, 0.1697, 0.0133], ["N", 0.3287, 0.4942, 0.0127], ["N", 0.4973, 0.8279, 0.0164], ["N", 0.5022, 0.3372, 0.0117], ["N", 0.6685, 0.6747, 0.0122], ["N", 0.8418, 0.999, 0.0156], ["N", 0.6668, 0.1714, 0.014], ["N", 0.8315, 0.5049, 0.0122], ["N", 0.0104, 0.8348, 0.0135], ["N", 0.9901, 0.3272, 0.0128], ["Ga", 0.1665, 0.6666, 0.0527], ["Ga", 0.3346, 0.0004, 0.0521], ["Ga", 0.17, 0.1698, 0.0537], ["Ga", 0.3334, 0.4994, 0.0526], ["Ga", 0.4987, 0.8322, 0.055], ["Ga", 0.5009, 0.3344, 0.0519], ["Ga", 0.6665, 0.6668, 0.0524], ["Ga", 0.8333, 0.9995, 0.0555], ["Ga", 0.6657, 0.1684, 0.0539], ["Ga", 0.8327, 0.5003, 0.0522], ["Ga", 0.0011, 0.8305, 0.0537], ["Ga", 0.9997, 0.3339, 0.053], ["N", 0.0, 0.5, 0.0664], ["N", 0.1667, 0.8333, 0.0664], ["N", 0.0, 0.0, 0.0664], ["N", 0.1667, 0.3333, 0.0664], ["N", 0.3333, 0.6667, 0.0664], ["N", 0.3333, 0.1667, 0.0664], ["N", 0.5, 0.5, 0.0664], ["N", 0.6667, 0.8333, 0.0664], ["N", 0.5, 0.0, 0.0664], ["N", 0.6667, 0.3333, 0.0664], ["N", 0.8333, 0.6667, 0.0664], ["N", 0.8333, 0.1667, 0.0664], ["Ga", 0.0, 0.5, 0.1066], ["Ga", 0.1667, 0.8333, 0.1066], ["Ga", 0.0, 0.0, 0.1066], ["Ga", 0.1667, 0.3333, 0.1066], ["Ga", 0.3333, 0.6667, 0.1066], ["Ga", 0.3333, 0.1667, 0.1066], ["Ga", 0.5, 0.5, 0.1066], ["Ga", 0.6667, 0.8333, 0.1066], ["Ga", 0.5, 0.0, 0.1066], ["Ga", 0.6667, 0.3333, 0.1066], ["Ga", 0.8333, 0.6667, 0.1066], ["Ga", 0.8333, 0.1667, 0.1066], ["N", 0.1667, 0.6667, 0.1197], ["N", 0.3333, 1.0, 0.1197], ["N", 0.1667, 0.1667, 0.1197], ["N", 0.3333, 0.5, 0.1197], ["N", 0.5, 0.8333, 0.1197], ["N", 0.5, 0.3333, 0.1197], ["N", 0.6667, 0.6667, 0.1197], ["N", 0.8333, 1.0, 0.1197], ["N", 0.6667, 0.1667, 0.1197], ["N", 0.8333, 0.5, 0.1197], ["N", 0.0, 0.8333, 0.1197], ["N", 1.0, 0.3333, 0.1197], ["Ga", 0.1667, 0.6667, 0.1599], ["Ga", 0.3333, 1.0, 0.1599], ["Ga", 0.1667, 0.1667, 0.1599], ["Ga", 0.3333, 0.5, 0.1599], ["Ga", 0.5, 0.8333, 0.1599], ["Ga", 0.5, 0.3333, 0.1599], ["Ga", 0.6667, 0.6667, 0.1599], ["Ga", 0.8333, 1.0, 0.1599], ["Ga", 0.6667, 0.1667, 0.1599], ["Ga", 0.8333, 0.5, 0.1599], ["Ga", 0.0, 0.8333, 0.1599], ["Ga", 1.0, 0.3333, 0.1599], ["N", 0.0, 0.5, 0.173], ["N", 0.1667, 0.8333, 0.173], ["N", 0.0, 0.0, 0.173], ["N", 0.1667, 0.3333, 0.173], ["N", 0.3333, 0.6667, 0.173], ["N", 0.3333, 0.1667, 0.173], ["N", 0.5, 0.5, 0.173], ["N", 0.6667, 0.8333, 0.173], ["N", 0.5, 0.0, 0.173], ["N", 0.6667, 0.3333, 0.173], ["N", 0.8333, 0.6667, 0.173], ["N", 0.8333, 0.1667, 0.173], ["Ga", 0.0, 0.5, 0.2132], ["Ga", 0.1667, 0.8333, 0.2132], ["Ga", 0.0, 0.0, 0.2132], ["Ga", 0.1667, 0.3333, 0.2132], ["Ga", 0.3333, 0.6667, 0.2132], ["Ga", 0.3333, 0.1667, 0.2132], ["Ga", 0.5, 0.5, 0.2132], ["Ga", 0.6667, 0.8333, 0.2132], ["Ga", 0.5, 0.0, 0.2132], ["Ga", 0.6667, 0.3333, 0.2132], ["Ga", 0.8333, 0.6667, 0.2132], ["Ga", 0.8333, 0.1667, 0.2132], ["N", 0.1667, 0.6667, 0.2263], ["N", 0.3333, 1.0, 0.2263], ["N", 0.1667, 0.1667, 0.2263], ["N", 0.3333, 0.5, 0.2263], ["N", 0.5, 0.8333, 0.2263], ["N", 0.5, 0.3333, 0.2263], ["N", 0.6667, 0.6667, 0.2263], ["N", 0.8333, 1.0, 0.2263], ["N", 0.6667, 0.1667, 0.2263], ["N", 0.8333, 0.5, 0.2263], ["N", 0.0, 0.8333, 0.2263], ["N", 1.0, 0.3333, 0.2263], ["H", 0.3333, 1.0, 0.2472], ["H", 0.1667, 0.1667, 0.2472], ["H", 0.3333, 0.5, 0.2472], ["H", 0.5, 0.8333, 0.2472], ["H", 0.6667, 0.6667, 0.2472], ["H", 0.6667, 0.1667, 0.2472], ["H", 0.8333, 0.5, 0.2472], ["H", 0.0, 0.8333, 0.2472], ["H", 1.0, 0.3333, 0.2472], ["O", 0.8338, 0.4065, 0.7257], ["O", 0.9164, 0.2282, 0.8311], ["Ba", 0.044, 0.0579, 0.7514], ["Sm", 0.1152, 0.1587, 0.6437], ["O", 0.6219, 0.4851, 0.6981], ["Ba", 0.7453, 0.705, 0.7671], ["O", 0.5059, 0.5203, 0.9608], ["O", 0.3663, 0.6951, 0.9072], ["O", 0.2418, 0.3554, 0.6706], ["O", 0.8352, 0.6577, 0.6127], ["O", 0.2272, 0.0729, 0.6736], ["Sm", 0.8257, 0.8423, 0.6373], ["O", 0.504, 0.3511, 0.9143], ["O", 0.9752, 0.4687, 0.6144], ["Sm", 0.6651, 0.4737, 0.643], ["O", 0.9974, 0.4968, 0.9621], ["O", 0.8962, 0.1089, 0.6565], ["O", 0.3901, 0.6584, 0.6704], ["O", 0.5206, 0.0179, 0.613], ["O", 0.2707, 0.9065, 0.7842], ["Sm", 0.095, 0.696, 0.7702], ["Ba", 0.0847, 0.9327, 0.9251], ["O", 0.1942, 0.8415, 0.9605], ["Ba", 0.4828, 0.1739, 0.7697], ["Sm", 0.4164, 0.9498, 0.8204], ["O", 0.9034, 0.6854, 0.8403], ["O", 0.6112, 0.0207, 0.7938], ["O", 0.9003, 0.9719, 0.8601], ["Ba", 0.4796, 0.8313, 0.7564], ["O", 0.3141, 0.2039, 0.7404], ["Sm", 0.4801, 0.1534, 0.9325], ["O", 0.2259, 0.6899, 0.739], ["O", 0.3775, 0.4972, 0.7257], ["O", 0.5681, 0.4405, 0.7804], ["O", 0.0889, 0.6765, 0.683], ["Sm", 0.8789, 0.6026, 0.7041], ["Sm", 0.7563, 0.0237, 0.6972], ["O", 0.3397, 0.6902, 0.6135], ["O", 0.3483, 0.5807, 0.7986], ["Sm", 0.0289, 0.2499, 0.873], ["Sm", 0.0156, 0.6102, 0.8717], ["O", 0.9959, 0.997, 0.6115], ["Ba", 0.3826, 0.2746, 0.8681], ["Ba", 0.2346, 0.8945, 0.7083], ["O", 0.1467, 0.7617, 0.9027], ["O", 0.8504, 0.6877, 0.6642], ["Sm", 0.0249, 0.6634, 0.6385], ["Sm", 0.1825, 0.656, 0.9387], ["Sm", 0.4065, 0.6271, 0.8435], ["Sm", 0.7653, 0.0026, 0.8251], ["Sm", 0.1027, 0.4085, 0.8095], ["Sm", 0.3104, 0.3463, 0.9372], ["Sm", 0.3887, 0.0873, 0.6376], ["Sm", 0.3236, 0.5037, 0.6338], ["Ba", 0.063, 0.9297, 0.8277], ["O", 0.368, 0.698, 0.9648], ["Sm", 0.3746, 0.879, 0.8857], ["O", 0.5703, 0.5689, 0.8486], ["Ba", 0.7009, 0.44, 0.8224], ["O", 0.186, 0.8575, 0.617], ["O", 0.1375, 0.3255, 0.6132], ["O", 0.3113, 0.1908, 0.6128], ["O", 0.5149, 0.5121, 0.6161], ["O", 0.854, 0.7197, 0.9622], ["O", 0.6687, 0.9828, 0.9757], ["O", 0.2389, 0.7644, 0.8467], ["O", 0.335, 0.0548, 0.8971], ["O", 0.8402, 0.6103, 0.8956], ["Ba", 0.8379, 0.243, 0.7607], ["O", 0.6721, 0.8191, 0.7289], ["O", 0.1308, 0.2847, 0.7782], ["O", 0.969, 0.4912, 0.7925], ["O", 0.8697, 0.9213, 0.7964], ["O", 0.977, 0.7612, 0.7407], ["O", 0.6726, 0.3197, 0.9599], ["O", 0.5981, 0.0836, 0.7278], ["O", 0.1213, 0.303, 0.9622], ["O", 0.5557, 0.0014, 0.9188], ["Sm", 0.5518, 0.8064, 0.9349], ["O", 0.676, 0.8341, 0.6694], ["Sm", 0.5177, 0.8539, 0.6416], ["Sm", 0.3596, 0.4178, 0.7673], ["O", 0.4542, 0.1621, 0.8275], ["O", 0.8203, 0.4044, 0.6655], ["O", 0.2132, 0.4088, 0.8499], ["Sm", 0.5551, 0.6517, 0.6979], ["Ba", 0.1445, 0.4823, 0.7038], ["Ba", 0.8749, 0.2737, 0.9381], ["O", 0.9367, 0.163, 0.7233], ["O", 0.9822, 0.404, 0.8932], ["O", 0.6783, 0.73, 0.9137], ["O", 0.6594, 0.3119, 0.6139], ["Sm", 0.7609, 0.7309, 0.8714], ["O", 0.1707, 0.2215, 0.902], ["Sm", 0.3618, 0.295, 0.6972], ["O", 0.5431, 0.8702, 0.8477], ["Sm", 0.7003, 0.5525, 0.9333], ["Sm", 0.6543, 0.2647, 0.6973], ["Sm", 0.8097, 0.2486, 0.636], ["O", 0.3171, 0.1679, 0.9603], ["O", 0.5028, 0.2706, 0.666], ["O", 0.6297, 0.0886, 0.667], ["O", 0.6599, 0.8386, 0.6116]]}, "definitions": "The barrier for holes is the channel's valence edge less the insulator's, and that for electrons is the insulator's conduction edge less the channel's. By our own rule, the glass's valence edge passes over one filled level for every 20 anions, which in oxides usually puts it 0.2 to 0.7 eV under the highest, and with nitrogen can put it further. Its conduction edge passes over up to as many empty levels that are spread over fewer than ten atoms.", "run_times": ["r²SCAN and HSE06 on the channel's crystal in our DFT code (4 atoms): 11 s on 16 vCPUs (Intel Xeon).", "melt, quench and vibrations of the glass with PET-MAD, 6 runs (94 atoms): 1,193 to 1,741 s each on 4 vCPUs (AMD EPYC, Intel Xeon).", "r²SCAN relaxation of the glass in our DFT code, 6 runs (94 atoms): 226 to 768 s each on 16 vCPUs (AMD EPYC, Intel Xeon).", "levels of the glass in our DFT code, once with HSE06 and twice with dielectric-dependent PBE0, 6 runs (94 atoms): 288 to 806 s each on 16 vCPUs (AMD EPYC, Intel Xeon).", "melt and quench of the insulator on the channel with PET-MAD, 10 runs (271 atoms): 1,012 to 1,721 s each on 16 vCPUs (AMD EPYC).", "r²SCAN relaxation of the stack in our DFT code, 10 runs (361 atoms): 541 to 1,032 s each on 16 vCPUs (AMD EPYC)."]}